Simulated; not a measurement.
{"property": "binding energies and charge levels of a defect pair", "host": "crystalline InGaZnO₄, with Ga and Zn ordered in rows", "formula": "InGaZnO4", "space_group": "P2/m", "defect": "F on a site of O next to an interstitial H", "symbol": "F_O–H_i", "method": "The defects' values and the gaps are calculated by DFT, and not measured. The main ones are the hybrid HSE06's, with PBE0's and r²SCAN's beside them where those were obtained. The program is the DFT code, a plane-wave PAW code, at 420 eV, with one mean-value k-point in each supercell. In every functional the cell is held at r²SCAN's lattice, and the host's sites and the distances between them are r²SCAN's. At each charge r²SCAN relaxed many starts in the small cell (sites, bonds made or broken, spins and random moves), and the best of those in the main cell. HSE06 then relaxed the best few at the charges that might be stable, with further starts where a carrier might settle on one atom. PBE0, whose gap is wider, relaxed HSE06's lowest states again. Charged cells have Kumagai and Oba's correction (Phys. Rev. B 89, 195205), by our own code, with the static permittivity. Band edges are the perfect crystal's in the same functional, a hybrid's from a coarse mesh plus r²SCAN's change to a fine one, and they aren't shifted to the measured gap. As a check of the size, r²SCAN's lowest structures were relaxed again in the large cell. There is no spin–orbit coupling, dispersion term or vibrational energy. Each run's spin is collinear and fixed. Open shells with no net spin were tried only on dangling bonds in a covalent crystal, or where some moments had turned over by themselves. Holes on separate anions were mostly tried only with parallel spins, so their net spin is undecided.", "known_error": "Against 60 measured levels of pairs, most of them in Si and none a deep one in an oxide, this method's HSE06 missed by 0.09 eV on average and by at most 0.42, so close levels or spins may be in the wrong order, and 14 of the 60 came out metastable or at or beyond a band's edge. Against 18 measured binding energies HSE06 missed by 0.21 eV on average and by at most 0.74, nearly always binding too strongly. Other functionals' values weren't checked against measurements. Levels in wide-gap oxides and nitrides are probably less sure, since they move with the share of exact exchange. The large cell moved about 95% of r²SCAN's levels and bindings by 0.09 eV or less, though it tends to move a layered host's further. Searching 61 defects again, with three times the random moves, found a lower state in HSE06 for 5 of them, by 0.2 to 0.5 eV, and at 7 of 183 stable charges.", "definitions": "The two parts are nearest neighbours of their kinds of site, and an interstitial lies beside its partner or on an atom beside it. A binding energy is the separate parts' energy less the pair's, so it's positive where they attract. At a fixed charge the parts share it in the cheapest way that their counted states allow, which may leave a hole (h⁺) or an electron (e⁻) to the crystal. At a given Fermi level each has its own stable charge, and electrons come and go at that level. A neutral defect is the lowest of its neutral state and its charged ones with their carriers given to the crystal, at the band's edge or self-trapped. Each charge has the lowest sites, shape and spin that were found for it, so a level may join states on unlike sites. Levels are thermodynamic. Stable charges, structures and unlabelled values are HSE06's. A level at or just beyond an edge is of a localised state, and may lie inside the real gap, above all where HSE06's is too narrow. Another functional's values are for the same charges, from its own valence band, and may lie outside its own gap. They're left out where no such state was obtained in it, or its lowest isn't counted. A state isn't counted if a carrier has over 30% of its weight spread on the far half of the atoms, so shallow, hydrogen-like levels are missing, and such a donor or acceptor shows as charged across the gap. Nor is one in which the host breaks down at an extreme charge, by joining its anions with more holes than the parts bring or by further atoms leaving their sites, though most that have a milder charge's shape do count, as do most pairs with v_O at +2. Such states weren't searched in full. A state's energy is its cell's less the perfect cell's, with its electrons exchanged at the valence band's top and no reservoir for its atoms. Its nearest atoms are in Å from its middle. An atom's moment is the spin in its share of the cell, which can be a neighbour's dangling bond's. A small v is a vacancy.", "notes_with_values_in_HSE06_unless_they_name_another_method": [], "band_gap_eV": {"HSE06": 2.98, "PBE0": 3.68, "r2SCAN": 1.78}, "binding_energies": {"at_fixed_charge": [{"reaction": "F_O(+1) + H_i(+1) → F_O–H_i(+2)", "binding_eV": {"HSE06": -0.09, "PBE0": -0.09, "r2SCAN": -0.11, "r2SCAN_in_the_large_cell": -0.21}}], "by_fermi_level_in_HSE06": [{"fermi_level": "the valence band's top", "reaction": "F_O(+1) + H_i(+1) → F_O–H_i(+2)", "binding_eV": {"HSE06": -0.09}}, {"fermi_level": "mid-gap", "reaction": "F_O(+1) + H_i(+1) → F_O–H_i(+2)", "binding_eV": {"HSE06": -0.09}}, {"fermi_level": "the conduction band's bottom", "reaction": "F_O(+1) + H_i(+1) → F_O–H_i(+2)", "binding_eV": {"HSE06": -0.09}}], "between_neutral_defects_in_HSE06": {"binding_eV": {"HSE06": -0.09}, "with_their_carriers_in_the_crystal": ["F_O–H_i(+2)", "F_O(+1)", "H_i(+1)"]}}, "stable_charges_in_HSE06": [2], "charge_transition_levels": [], "levels_at_or_just_beyond_an_edge_in_HSE06": [{"transition": "(+2/0)", "above_valence_band_eV": {"HSE06": 3.21, "r2SCAN": 2.19}, "below_conduction_band_in_HSE06_eV": -0.23}], "parts_alone": {"F_O": {"stable_charges_in_HSE06": [1], "charge_transition_levels": []}, "H_i": {"stable_charges_in_HSE06": [1], "charge_transition_levels": []}}, "states": [{"method": "HSE06", "charge": 2, "stable_for_fermi_levels_eV": [0.0, 2.98], "net_spin_μB": 0, "structure": "One H lies between the sites, with 1 O at 0.97 Å. One F lies on a 4-fold site of O, with 1 Ga at 2.14 Å, 1 H at 2.16 Å, 3 In at 2.29 to 2.76 Å and 1 O at 2.62 Å. Those two atoms are 2.16 Å apart. Of the host's other atoms, these have drawn together: In–O from 3.38 to 2.41 Å.", "energy_eV": {"HSE06": -262.01}, "of_which_Kumagai_Oba_correction_eV": 0.479, "nearest_atoms": ["H 0.85 0.52 -0.42", "F -0.85 -0.52 0.42", "O 0.80 0.44 -1.38", "O 0.98 2.33 0.63", "Ga -0.82 -0.50 -1.72", "O 2.54 -0.36 0.64", "Zn 0.93 2.55 -1.39", "In -2.47 0.53 1.65", "Zn 2.68 -0.49 -1.36", "In -0.75 -2.45 1.66", "In 1.07 0.59 2.07", "O -0.71 -2.33 -1.69", "O -2.35 0.51 -1.70", "O -2.38 -1.40 2.66", "O 0.87 -1.45 2.56", "O -0.80 1.44 2.55"], "next_state_found": {"method": "HSE06", "higher_by_eV": {"HSE06": 0.03}, "net_spin_μB": 0, "structure": "One F lies on a 4-fold site of O, with 1 H at 2.19 Å, 1 Zn at 2.19 Å, 3 In at 2.27 to 2.53 Å and 3 O at 2.73 to 2.81 Å. One H lies between the sites, with 1 O at 0.97 Å. Those two atoms are 2.19 Å apart. Of the host's other atoms, these have drawn together: In–O from 3.38 to 2.43 Å."}}, {"method": "HSE06", "charge": 0, "stable_for_fermi_levels_eV": null, "net_spin_μB": 0, "structure": "One F lies between the sites, with 1 Ga at 1.83 Å, 1 Zn at 1.97 Å and 1 H at 2.07 Å. One H lies between the sites, with 1 Ga at 1.56 Å. A 4-fold site of O is empty, 1.29 Å from the F and 1.02 Å from the H. Those two atoms are 2.07 Å apart.", "energy_eV": {"HSE06": -255.58}, "of_which_Kumagai_Oba_correction_eV": 0}], "search": {"charges_tried": [0, 1, 2], "r2SCAN_relaxations_in_the_small_cell": 222, "r2SCAN_relaxations_in_the_main_cell": 19, "HSE06_relaxations": 6}, "host_crystal": {"lattice": "relaxed in r²SCAN", "primitive_cell_Å": ["6.6339 0.0247 0.0277", "-1.6478 2.8541 0.0000", "1.6985 0.9806 8.6079"], "atoms_Å": ["Ga 1.6543 2.8578 0.0470", "In 1.6927 2.8800 5.5759", "Ga 0.0327 1.9216 2.4968", "O 1.6350 2.8467 2.2002", "O 0.0520 1.9327 0.3436", "O 6.6606 1.9428 4.4664", "O 5.0066 0.9878 6.7130", "Zn 1.6929 0.9774 8.5639", "In 5.0097 2.8923 5.5897", "Zn 3.3403 1.9285 2.5878", "O 5.0529 2.9173 2.3209", "O 3.2680 1.8868 0.2505", "O 3.3670 1.9440 4.5695", "O 1.6662 0.9620 6.5822"], "static_permittivity_in_r2SCAN_xx_yy_zz": [9.2, 9.1, 17.2], "supercells": {"small": {"atoms": 84, "nearest_image_Å": 9.9}, "main": {"atoms": 168, "nearest_image_Å": 13.2, "matrix": [[-2, -3, 1], [0, 3, -1], [-1, -3, -1]], "k_point": [0.147, 0.187, -0.292]}, "large": {"atoms": 336, "nearest_image_Å": 17.3}}}, "run_times": ["search of many r²SCAN relaxations, four at a time, in the small cell, 7 runs (84 to 85 atoms): 358 to 1,902 s each on 16 vCPUs (AMD EPYC).", "r²SCAN relaxation, in the main cell, 20 runs: 84 to 404 s each on 8 vCPUs (AMD EPYC).", "HSE06 band edges, in the primitive cell (14 atoms): 20 s on 32 vCPUs (AMD EPYC).", "r²SCAN band edges, in the primitive cell, 2 runs (14 atoms): 8 to 75 s each on 32 vCPUs (AMD EPYC).", "HSE06 relaxation, in the main cell, 7 runs: 7 to 8 s each on one H100.", "r²SCAN relaxation, in the large cell: 64 s on 32 vCPUs (AMD EPYC).", "r²SCAN relaxation, in the large cell: 8 s on one H100.", "PBE0 relaxation, in the main cell, 2 runs: 7 s each on one H100.", "PBE0 band edges, in the primitive cell (14 atoms): 19 s on 32 vCPUs (AMD EPYC)."]}